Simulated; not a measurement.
{"formula": "CsFe2S3", "space_group": "Cmcm", "property": "relaxed structure and formation energy", "method": {"name": "r²SCAN+rVV10", "program": "dft", "known_error": "On compounds with a large volume per atom in our tests, it missed measured formation enthalpies by 0.06 eV per atom and volumes by 1.7% on average. Its competing phases and elements may have used any of our builds. Put on one zero, their energies agreed within 0.13 meV per atom in nine of ten, but about one magnetic run in fifty ended in another state."}, "notes": ["The hull is built from a list of measured and predicted phases of these elements, in the same method. Most of those were relaxed by a learned potential and then loosely by DFT, which in a few left the potential's cell as it was.", "In our tests the cohesive energies of 22 transition metals missed by 0.4 eV per atom on average, and a compound carries its elements' errors in proportion.", "A label such as S1 counts that element's sites, in the structure's order.", "The formation energy is relative to bcc Cs, ferromagnetic bcc Fe and orthorhombic S₈.", "Our list of phases has no other structure of this formula, so none was compared.", "Its gap is called direct or indirect in the zone of the magnetic cell, which is twice as large as the crystal's primitive cell and folds its bands.", "Without a U, the gap in r²SCAN+rVV10 of a compound with moments on an open d shell can be several times too narrow.", "r²SCAN+rVV10 can choose the wrong magnetic order, or give one to a crystal that really has none."], "values": {"formation_energy_eV_per_atom": -0.955, "energy_above_hull_meV_per_atom": 0, "cohesive_energy_eV_per_atom": 4.26, "band_gap_eV": 1.37, "gap_is_direct": false, "least_direct_gap_eV": 1.41, "density_g_per_cm3": 3.8, "volume_Å3_per_atom": 24.8, "magnetic_order": "antiferromagnetic", "kind_of_order_is_decided_in_this_method": true, "net_moment_μB_per_formula_unit": 0.0, "dimensions_of_bonding": 3, "is_polar": false, "nearest_neighbours_Å": {"Fe–S": 2.21, "Cs–S": 3.58}, "neighbours": {"Cs": "10 S at 3.58 to 3.83 Å", "Fe": "4 S (2 at 2.21 and 2 at 2.31 Å) and 3 Fe (1 at 2.65 and 2 at 2.75 Å) [FeS₄ tetrahedron, angles 105 to 114°]", "S1": "4 Fe at 2.31 Å and 2 Cs at 3.73 Å", "S2": "2 Fe at 2.21 Å (77° apart) and 4 Cs (2 at 3.58, 1 at 3.62 and 1 at 3.83 Å)"}, "lowest_mixture_of_other_formulas": [{"formula": "CsFeS2", "space_group": "Immm", "share_of_atoms": 0.667, "formation_energy_eV_per_atom": -1.096, "structure_is_from": "the Materials Project"}, {"formula": "FeS", "space_group": "P4/nmm", "share_of_atoms": 0.333, "formation_energy_eV_per_atom": -0.532, "structure_is_from": "the Materials Project"}], "energy_above_that_mixture_meV_per_atom": -47}, "measured": ["Measured at an unlisted temperature: a = 9.519 Å, b = 11.583 Å and c = 5.482 Å (Mitchell et al., Journal of Solid State Chemistry, 2004; COD 9013450). The relaxed volume is 1.5% smaller. In the measured cell, the relaxed fractional coordinates put every atom within 0.04 Å of its measured place.", "Measured: volume 25.18 Å³/atom (diffraction)."], "structure": {"cell": {"a": 9.443, "b": 11.457, "c": 5.501}, "sites": [["Cs", "4c", 0, 0.1656, 0.25], ["Fe", "8e", 0.3594, 0, 0], ["S", "4c", 0, 0.614, 0.25], ["S", "8g", 0.2325, 0.8918, 0.25]], "relaxed_in": "r²SCAN+rVV10", "before_relaxation": {"source": "a measured one from the Crystallography Open Database", "space_group": "Cmcm", "cell": {"a": 9.519, "b": 11.583, "c": 5.482}, "sites": [["Cs", "4c", 0, 0.1684, 0.25], ["Fe", "8e", 0.3582, 0, 0], ["S", "4c", 0, 0.6155, 0.25], ["S", "8g", 0.2302, 0.8932, 0.25]]}}, "notes_on_the_results": {"notes": ["DFT reaches this structure both by itself and after a learned potential has taken the relaxation's first steps. No distortion of lower symmetry was looked for, except any that an order of spins or orbitals brings, so the crystal may be unstable against one.", "Through its 4 S, Fe shares edges with 3 Fe, and corners with 2 Fe (Fe–S–Fe 111°). That count leaves out Cs."]}, "run_times": {"relaxation_and_ground_state": ["r²SCAN+rVV10 single point, 3 runs (12 atoms): from 8 s (96 k-points, light settings) to 20 s (32 k-points, spin-polarised) on 4 vCPUs (AMD EPYC), summing to 45 s.", "r²SCAN+rVV10 single point, 28 runs (spin-polarised): from 6 s (12 atoms, 96 k-points, light settings) to 24 s (24 atoms, 64 k-points, light settings) on 16 vCPUs (AMD EPYC), summing to 6.3 min.", "r²SCAN+rVV10 relaxation, 8 runs: from 11 s (12 atoms, 168 k-points, 3 steps) to 41 s (24 atoms, 32 k-points, spin-polarised, 8 steps) on 16 vCPUs (AMD EPYC), summing to 3.2 min.", "r²SCAN+rVV10 single point, 4 runs (spin-polarised, light settings): from 14 s (12 atoms, 96 k-points) to 25 s (24 atoms, 48 k-points) on 16 vCPUs (AMD EPYC), summing to 75 s.", "r²SCAN+rVV10 single point with band energies, 2 runs (24 atoms, 64 k-points, spin-polarised): 28 s (bands at 25 k-points) and 43 s (bands at 58 k-points) on 16 vCPUs (AMD EPYC).", "Together these used 3.2 vCPU-hours."]}}